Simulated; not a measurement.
{"formula": "YbMn2Ge2", "space_group": "I4/mmm", "property": "optical response and colour of a metal", "method": {"name": "r²SCAN", "program": "dft", "known_error": "In our tests on 21 metals, its reflectance near 633 nm missed the measured one by 4 percentage points in the median, but by 19 to 28 in copper, TiN and AuAl₂, and in an earlier test by 38 in VN."}, "notes": ["The spectrum is that of independent particles, without local fields or spin–orbit coupling. The free electrons' damping isn't calculated, but taken as 0.1 eV. The transitions between bands are smeared by 0.1 eV, and their lifetimes, which would smooth peaks and dips, are left out.", "A reflectance is a flat surface's at normal incidence, and the colour is that of its mirror reflection in daylight. They and ε are means over polarisations. The film is free-standing and has that mean ε, and the sunlight is AM1.5G. The sphere is far smaller than the wavelength, and a value for a range is a mean over photon energy. The dip is the lowest clear local minimum from 390 to 750 nm, and its place is only rough.", "These are the figures of the magnetic order that is given, and can change much with that order. The plasma energy and colour can be far off if the moments are false. Correlation, which makes the electrons of a narrow f band heavier, is left out, so the real plasma energies are probably lower. r²SCAN misplaces the f levels of Yb, so the transitions from or to them are unreliable.", "The lowest plasmon is taken as the first energy at which ε₁ rises through zero with an ε₂ under 2, or under 5 if that zero is sharp. The strongest peak of energy loss can lie far higher. Over 8 eV ε₁ often grazes zero, so the plasmon can be many eV wide, and another zero could have counted. Its energy hasn't been tested against measurement.", "The remaining notes are on the crystal's structure and ground state.", "r²SCAN binds trivalent Yb too weakly, by about 0.6 eV for each Yb atom beyond its usual error, and divalent YbCl₂ by 0.4, in our tests against measurement. It also puts Yb's filled 4f levels too high, which narrows the gap of a compound of divalent Yb or closes it.", "r²SCAN can give a metal moments that are too large, or that the real one lacks, and can choose the wrong order.", "r²SCAN's large moments on Mn made several metals' volumes over 5% too large in our tests."], "caution": "The crystal's structure or ground state is in some doubt; see the notes after the results.", "values": {"unscreened_plasma_energy_of_free_electrons_eV": 1.73, "polarisation_of_plasmon_and_onset": "none, as they are those of the mean ε", "lowest_plasmon_eV": 15.75, "interband_onset_eV": null, "reflectance_percent": {"450 nm": 45, "550 nm": 52, "633 nm": 47, "650 nm": 45}, "permittivity_at_633_nm": {"ε1": 17, "ε2": 17}, "dip_in_reflectance": {"wavelength_nm": 410, "reflectance_percent": 42}, "interband_ε2": {"0.5 eV": 37, "0.75 eV": 24, "1 eV": 10, "1.25 eV": 9.5, "1.5 eV": 13, "2 eV": 18, "3 eV": 13, "5 eV": 8.8}, "colour_CIELAB": {"L*": 77, "a*": -6, "b*": 5, "C*": 8}, "sunlight_absorbed_by_an_opaque_piece_percent": 54, "daylight_through_a_10_nm_film_percent": 20, "width_of_hyperbolic_range_eV": 0.0, "absorption_of_a_small_sphere_in_water_um2_per_um3": {"400 to 700 nm": 13, "700 to 1350 nm": 5.0}, "mean_interband_ε2_from_800_to_2500_nm": 17}, "structure": {"cell": {"a": 4.108, "c": 10.792}, "sites": [["Yb", "2a", 0, 0, 0], ["Mn", "4d", 0, 0.5, 0.25], ["Ge", "4e", 0, 0, 0.3841]], "relaxed_in": "r²SCAN", "starting_structure": "a calculated one from the Materials Project"}, "ground_state": {"method": "r²SCAN", "program": "dft", "energy_above_hull_meV_per_atom": 0, "magnetic_order": "antiferromagnetic"}, "notes_on_the_results": {"notes": ["The free electrons' plasma energy is 1.73 eV (1.8 across c and 1.7 along c). The mean ε₁ first rises through zero at 0.14 eV, but with an ε₂ of 142 that is too damped to count as a plasmon. The lowest zero that is sharp, or has little loss, is the plasmon at 15.75 eV.", "Up to 8 eV, the mean ε₂ of the transitions between bands has a local peak of 23 at 2.2 eV. It is already over 1 at 0.3 eV, the lowest energy that is looked at, so no onset is given. A clear window, in which it stays under 1 just above the plasmon, is looked for only where the plasmon lies under 5 eV.", "At 633 nm, depending on the polarisation, it reflects 46% across c and 48% along c, a contrast of 2 points.", "Between 0.5 and 5 eV, a small sphere of it in water absorbs with its most prominent peak at 0.99 eV, where its cross-section for each volume is 7.0 μm² per μm³ and ε is 1.5 + 12i for the polarisation that absorbs most. By 5 eV that cross-section has risen further, to 53. The sphere's plasmon needs ε₁ near −3.5 and a small ε₂.", "From 3.36 eV to 5.63 eV, ε₁ is negative for one polarisation and positive for another, and that is the widest of several such stretches. But to count as hyperbolic it has to be larger in size than ε₂ in both, and no such range is 0.05 eV wide. Within that stretch it comes nearest at 4.31 eV, where ε is 2.8 + 7.8i across c and −3.3 + 9.5i along c.", "The remaining notes are on the crystal's structure and ground state.", "Spin–orbit coupling takes the ground state's density of states at the Fermi level from 0.48 to 1.15 per eV per atom. So large a change may come from a sharp peak, and is then unreliable."]}, "run_times": {"this_property": ["r²SCAN single point with independent-particle optics (5 atoms, 972 k-points, 43 empty bands, spin-polarised): 58 min on 4 vCPUs (AMD EPYC)."]}}